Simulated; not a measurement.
{"formula": "LiErGe", "space_group": "P-62m", "property": "surface energy and work function", "of": {"face": "(0 0 0 1)", "terminations": ["Li3Ge2, with Er3Ge at 2.10 Å beneath it as cut", "Er3Ge, with Li3Ge2 at 2.10 Å beneath it as cut"]}, "method": {"name": "r²SCAN on a slab", "program": "our DFT code", "known_error": "In our r²SCAN tests, work functions were 0.2 eV too low on average and up to 0.7 (37 faces of 16 crystals), and five elements' mean surface energies within 21% of measurement; compounds' are untested."}, "notes": ["The surface stress is rough: in our test on one face of a metal, it went from 0.8 to 1.9 N/m with the mesh and the thickness.", "The cut breaks 21.3 Li–Er (3.19 to 3.32 Å), 14.2 Er–Ge (2.96 Å) and 7.1 Li–Ge (2.66 Å) bonds per nm², for the two new faces together.", "The slab's two sides differ, so its energy and stress are their means, and any pair of numbers is in the order of the terminations.", "The slab is bare and stoichiometric. A learned potential (PET-OMat) chose its cut and starting positions, from which r²SCAN relaxed it, with its middle held. A reconstruction may have been missed, and no other thickness was tried.", "The remaining notes are on the crystal's structure and ground state.", "Er is calculated as trivalent, with its 4f electrons held in the core, so their moment and levels are left out. Its PAW file is pslibrary's, regenerated with an added f projector that was set by agreement with VASP."], "caution": "The crystal's structure or ground state is in some doubt; see the notes after the results.", "structure": {"cell": {"a": 6.989, "c": 4.195}, "sites": [["Li", "3f", 0.2332, 0, 0], ["Er", "3g", 0.5763, 0, 0.5], ["Ge", "1b", 0, 0, 0.5], ["Ge", "2c", "1/3", "2/3", 0]], "relaxed_in": "r²SCAN", "starting_structure": "a calculated one from the Materials Project", "slab": {"atoms": 27, "thickness_A": 12.6, "surface_cell": {"a": 6.99, "b": 6.99, "gamma": 120.0}}}, "values": {"mean_surface_energy_J_per_m2": 1.61, "work_function_eV": [3.7, 3.71], "mean_tensile_surface_stress_averaged_over_directions_N_per_m": 0.5, "outer_atoms_move_out_from_slab_middle_A": [{"Li": 0.17, "Ge": -0.18}, {"Er": -0.03, "Ge": 0.16}]}, "ground_state": {"method": "r²SCAN", "program": "our DFT code", "energy_above_hull_meV_per_atom": 0, "magnetic_order_without_4f_moments": "none"}, "notes_on_the_results": {"notes": ["The remaining notes are on the crystal's structure and ground state.", "Learned potentials relaxed some other structures of this formula and put them higher, and DFT didn't calculate them, so one may still be lower.", "The ground state's bands, in r²SCAN, touch or overlap only slightly, and that functional can close a real gap."]}, "run_times": {"this_property": ["The learned potential PET-OMat, first guess at the structure, which DFT may not use (9 atoms): 8 s on 4 vCPUs (AMD EPYC).", "The learned potential PET-OMat, screening and relaxations of candidate slabs, 3 runs (at most 112 atoms): from 28 s (1 face) to 3.5 min (11 faces) on 16 vCPUs, summing to 4.7 min.", "Our DFT code, r²SCAN relaxation in a fixed cell, 6 runs (cell with vacuum): from 21 s (27 atoms, 54 k-points, 4 steps) to 9.7 min (72 atoms, 15 k-points, 20 steps) on 16 vCPUs, summing to 13 min.", "Our DFT code, r²SCAN single point, 7 runs: from 16 s (27 atoms, 64 k-points, cell with vacuum) to 12 min (72 atoms, 28 k-points, cell with vacuum) on 16 vCPUs, summing to 20 min.", "Our DFT code, r²SCAN single point, 3 runs (9 atoms): from 44 s (1,024 k-points) to 2.7 min (1,225 k-points) on 4 vCPUs (Intel Xeon), summing to 5.6 min.", "Our DFT code, r²SCAN single point with band energies, 2 runs (cell with vacuum): 40 s (36 atoms, 49 k-points, bands at 13 k-points) and 8.8 min (72 atoms, 28 k-points, bands at 17 k-points) on 16 vCPUs.", "Together these used 13 vCPU-hours.", "These runs were for 6 cuts of its faces together."]}}